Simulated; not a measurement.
{"formula": "RaHgO2", "space_group": "R-3m", "property": "relaxed structure and formation energy", "method": {"name": "r²SCAN+rVV10", "program": "our DFT code", "known_error": "On compounds with a large volume per atom in our tests, it missed measured formation enthalpies by 0.06 eV per atom and volumes by 1.7% on average."}, "notes": ["A learned potential took the relaxation's first steps, and DFT finished it. No distortion of lower symmetry was looked for, except any that an order of spins or orbitals brings, so the crystal may be unstable against one.", "The values with spin–orbit coupling rest on a further run, with no atom moved. All the others leave it out. In our tests on six compounds, our DFT code and VASP differed by 0.01 eV per atom on average in the coupling's effect on the formation energy.", "The hull is built from a list of measured and predicted phases of these elements, in the same method. Most of those were relaxed by a learned potential and then loosely by DFT, which in a few left the potential's cell as it was.", "The formation energy is relative to bcc Ra, solid Hg and O₂ molecules.", "Nearly all the compounds of Ra from which the hull is built are copies of like elements' compounds, so a missing competing phase is likelier than usual.", "Radium has no stable isotope, so this crystal is radioactive.", "The gap in r²SCAN+rVV10 is typically 20 to 30% too narrow, by our tests."], "structure": {"cell": {"a": 4.225, "c": 19.575}, "sites": [["Ra", "3a", 0, 0, 0], ["Hg", "3b", 0, 0, 0.5], ["O", "6c", 0, 0, 0.3998]], "relaxed_in": "r²SCAN+rVV10", "before_relaxation": {"source": "a guess, made by putting other elements into another crystal's structure, with its cell estimated from like compounds, by learned potentials and a fit to DFT's volumes", "space_group": "R-3m", "cell": {"a": 4.33, "c": 19.085}, "sites": [["Ra", "3a", 0, 0, 0], ["Hg", "3b", 0, 0, 0.5], ["O", "6c", 0, 0, 0.396]]}}, "values": {"formation_energy_eV_per_atom": -1.695, "energy_above_hull_meV_per_atom": 0, "cohesive_energy_eV_per_atom": 3.72, "band_gap_eV": 2.54, "gap_is_direct": false, "least_direct_gap_eV": 2.92, "density_g_per_cm3": 7.55, "volume_Å3_per_atom": 25.22, "magnetic_order": "none", "formation_energy_with_spin_orbit_eV_per_atom": -1.708, "band_gap_with_spin_orbit_eV": 2.45, "least_direct_gap_with_spin_orbit_eV": 2.75, "dimensions_of_bonding": 3, "is_polar": false, "nearest_neighbours_Å": {"Hg–O": 1.96, "Ra–O": 2.77}, "neighbours": {"Ra": "6 O at 2.77 Å [RaO₆ octahedron, angles 80 to 100°]", "Hg": "2 O at 1.96 Å (180° apart)", "O": "1 Hg at 1.96 Å and 3 Ra at 2.77 Å"}, "lowest_mixture_of_other_formulas": [{"formula": "RaO2", "space_group": "I4/mmm", "share_of_atoms": 0.75, "formation_energy_eV_per_atom": -2.048, "structure_is_by_analogy": true}, {"formula": "Hg", "share_of_atoms": 0.25}], "energy_above_that_mixture_meV_per_atom": -159}, "notes_on_the_results": {"notes": ["Through its 6 O, Ra shares edges with 6 Ra. That count leaves out Hg.", "Another structure of this formula, one built by analogy with a form of BaHgO₂, in space group P6_322, lies 16 meV per atom above the crystal.", "The relaxed crystal is itself among the listed phases, one built by analogy with a form of BaHgO₂.", "No moments survive from a start with parallel spins.", "The band gap is indirect, from the zone-boundary point k = (0.5, 0, 0.5) to Γ. The least direct gap lies at the zone-boundary point k = (0.5, 0, 0.5). Here k is in the reciprocal axes of the conventional cell."]}, "run_times": {"relaxation_and_ground_state": ["The learned potential PET-MAD, first guess at the structure, which DFT may not use (4 atoms): 10 s on 4 vCPUs (AMD EPYC).", "Our DFT code, r²SCAN+rVV10 single point, 3 runs (4 atoms): from 8 s (64 k-points) to 19 s (108 k-points, spin-polarised) on 4 vCPUs (AMD EPYC), summing to 38 s.", "Our DFT code, r²SCAN+rVV10 relaxation (4 atoms, 108 k-points, 8 steps): 50 s on 4 vCPUs (AMD EPYC).", "Our DFT code, r²SCAN+rVV10 single point with band energies, 2 runs (4 atoms, 108 k-points): 9 s (bands at 20 k-points) and 11 s (bands at 68 k-points) on 4 vCPUs (AMD EPYC).", "Our DFT code, r²SCAN+rVV10+SOC single point with band energies (4 atoms, 64 k-points, bands at 9 k-points): 23 s on 4 vCPUs (AMD EPYC).", "Together these used 9.4 vCPU-minutes."]}}